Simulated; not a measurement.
{"formula": "KPb2Cl5", "space_group": "P2_1/c", "property": "a calculation that gave no result", "of": "the optical frequencies, with the atoms that move in each", "method": {"name": "lattice dynamics at Γ, starting from the crystal as relaxed in HSE06", "program": "our DFT code", "in_general": "The harmonic frequencies at the zone centre of the primitive cell are calculated in the ground state's own method and magnetic order, for a metal or an insulator. They leave out the longitudinal shift, anharmonicity and the rest of the zone, so they can't show that a crystal is stable. Against 15 or more crystals' measurements, r²SCAN's and HSE06's highest frequency was typically 2 or 3% off, more if soft. Our DFT code gives the force constants, or VASP the forces on displaced atoms, from which our own scripts take them. The scripts impose the crystal's symmetry and the acoustic sum rule, and find the modes."}, "notes": ["Its times may leave out other runs that it had begun."], "structure": {"cell": {"a": 8.906, "b": 8.146, "c": 12.665, "beta": 90.33}, "sites": [["K", "4e", 0.0125, 0.0474, 0.3274], ["Pb", "4e", 0.243, 0.5631, 0.4958], ["Pb", "4e", 0.5137, -0.0138, 0.3261], ["Cl", "4e", 0.0399, 0.1769, 0.0787], ["Cl", "4e", 0.2641, 0.6871, 0.7169], ["Cl", "4e", 0.26, 0.1458, 0.8104], ["Cl", "4e", 0.2824, 0.5433, 0.9968], ["Cl", "4e", 0.4588, 0.1612, 0.1025]], "relaxed_in": "HSE06", "starting_structure": "a measured one from the Crystallography Open Database"}, "notes_on_the_results": {"notes": ["It was stopped before it finished."]}, "run_times": {"this_calculation": ["Our DFT code, HSE06 DFPT Γ-point phonons with their ground state, unfinished (32 atoms, 4 k-points): 5.0 h on 16 vCPUs (AMD EPYC)."]}}